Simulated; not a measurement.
{"material": "amorphous SiO₂/largely crystalline HfO₂ with an oxide layer of 75% Nb and 25% Zr", "family": "dipole layers between amorphous silica and largely crystalline hafnia", "design": {"dopant": "Nb", "codopant": "Zr", "share": 25}, "added_cations_1e14_per_cm2": {"Nb": 5.44, "Zr": 1.81}, "method": "Learned potentials made this structure. NEP89 quenched the two films, and PET-MAD relaxed them, and then, with every mass set to 25 u, melted the middle of the stack at 5000 K, held it at 3200 K for 4.5 ps, cooled it to 1400 K in 9 ps and then to 100 K, and relaxed it. r²SCAN at 500 eV (PAW, Γ point, dipole correction) then relaxed it for up to 12 steps, towards 0.12 eV/Å. Atoms tagged 0 stayed where the potentials put them, and those tagged 2 moved as one body. The undoped stacks' and crystalline oxides' values were calculated beforehand in the DFT code, with the same PAW files. A threshold shift is the vacuum step of a blank, which is the same stack with a layer of HfO₂, less this stack's.", "check_against_measurements": "This method missed its check: for six elements, differences between mean shifts were 0.32 V off, where 0.25 was allowed and predicting no change gives 0.44. That supports a large change's direction, and not its size. The other quantities are unchecked. No measured shift was compared for Nb. No measured shift was compared for Zr.", "limits": "There is no silicon channel, gate metal or fixed charge, and the layer was put at the interface by hand. The potentials have no explicit long-range electrostatics. PET-MAD's energies favour large dipoles more than r²SCAN's do, so it probably exaggerates differences between layers. The slab's free faces can set its gap. The melt's height is fixed by an assumed volume for each oxide, which the added thickness mostly repeats.", "note": "This is one small glass. Its step scatters from glass to glass by 0.6 to 1.2 V, depending on the layer, so only the mean of many is a prediction. A state's shares are as the DFT code divides it among the atoms, and another division would give other shares.", "zero_of_the_shifts": "The blank only adds HfO₂ to HfO₂, which should shift nothing, yet its vacuum step lies 0.26 ± 0.05 V from that of the stack with no layer, for an unknown cause. So the zero of these shifts is unsure by about that much, and those from the blank were mostly more negative than the measured ones. This layer's mean shift is negative from the blank and positive from the stack with no layer, so the calculation doesn't show which way it moves a threshold.", "threshold_shift_of_all_cells_V": {"mean": -0.156, "standard_error": 0.06, "cells": 126, "mean_from_the_stack_with_no_layer": 0.112}, "r2SCAN": {"vacuum_step_hafnia_less_silica_eV": -1.414, "slab_gap_eV": 3.678, "highest_filled_state_shares": {"O": 0.95, "Si": 0.0, "Hf": 0.04, "Nb": 0.01, "Zr": 0.0}, "lowest_empty_state_shares": {"O": 0.31, "Si": 0.01, "Hf": 0.0, "Nb": 0.67, "Zr": 0.01}, "threshold_shift_V": -0.213, "largest_force_left_eV_per_angstrom": 0.096, "dopants": {"Nb": {"effective_coordination_number": 4.5, "oxygen_bond_angstrom": 1.909, "share_of_its_oxygens_on_Si": 0.36, "share_of_its_oxygens_on_Hf": 0.27}, "Zr": {"effective_coordination_number": 5.98, "oxygen_bond_angstrom": 2.137, "share_of_its_oxygens_on_Si": 0.18, "share_of_its_oxygens_on_Hf": 0.45}}, "Si_O_Si_bridges": 43, "oxygens_on_one_Si": 10, "O_O_bonds": 0}, "structure_from_the_learned_potentials": {"cell_angstrom": [10.5, 10.5, 30.0], "elements": "O O O Si O Si Si Si O O O O O O Si O Si Si O O O O O O Si O Si O O Si Si Si O Si O O O Si Si O O O O O O O O Si O O O Si O Si O O O O O O Si O Si O Si O Si O Si O Si O O O O O O O Hf O O O O O O Hf Hf Hf O Hf O Hf O O Hf O O O O O O O O O O Hf O O Hf O O O O Hf O Hf Hf O O O O Hf O Hf O O Hf O O O Hf Hf O O Hf Hf Hf Hf O Hf Hf O O Hf O O O O O O O Nb O Nb O O Nb O Nb O O Nb Zr O O O O O Nb O Zr", "tags": "101000111111111001111000110001010101111100111011101011100000001001110000112112112122122211111222121211211222112211112222212112211111212222212221111111111111111111111111111", "positions_angstrom": [[5.723, 7.349, 11.564], [4.009, 0.845, 5.953], [1.665, 4.173, 15.098], [4.506, 9.771, 6.068], [3.148, 3.468, 6.42], [2.521, 4.906, 7.017], [2.808, 5.107, 9.905], [9.011, 2.986, 9.441], [6.135, 9.474, 12.792], [9.605, 5.732, 11.502], [7.778, 9.265, 14.942], [4.923, 0.918, 17.138], [1.208, 5.18, 10.127], [8.299, 7.847, 12.628], [6.524, 3.076, 14.293], [4.399, 2.02, 8.313], [7.486, 9.611, 6.26], [4.044, 2.257, 9.941], [7.58, 1.928, 14.713], [3.192, 1.156, 10.8], [5.851, 9.682, 10.11], [7.993, 0.663, 6.118], [10.472, 0.589, 6.503], [8.596, 8.468, 5.845], [5.336, 8.926, 11.474], [7.793, 6.756, 10.165], [9.773, 7.464, 6.401], [3.448, 8.718, 5.357], [9.188, 4.302, 8.531], [2.508, 1.19, 12.287], [3.411, 1.947, 7.016], [8.895, 7.161, 11.268], [0.634, 7.739, 5.512], [1.943, 4.015, 13.485], [2.069, 1.305, 7.674], [1.047, 0.468, 12.15], [1.458, 8.04, 12.207], [7.182, 8.501, 13.628], [0.138, 4.534, 11.165], [7.754, 3.14, 10.387], [2.666, 6.396, 6.309], [0.243, 10.16, 8.898], [9.78, 8.307, 10.55], [3.27, 3.632, 10.333], [2.662, 2.652, 12.99], [9.349, 5.873, 6.328], [3.715, 8.907, 11.375], [2.554, 7.824, 11.009], [1.726, 8.105, 9.647], [8.902, 1.745, 8.397], [5.438, 2.336, 10.715], [9.834, 4.478, 7.042], [3.314, 6.399, 10.747], [6.405, 3.545, 11.123], [10.236, 3.102, 10.484], [1.863, 9.152, 7.197], [10.144, 7.732, 7.978], [6.03, 9.548, 5.487], [9.42, 3.087, 6.237], [0.948, 4.583, 7.191], [9.185, 1.55, 6.796], [3.348, 5.159, 8.374], [6.211, 6.539, 10.261], [7.209, 9.273, 7.822], [2.166, 7.961, 6.083], [6.577, 3.546, 12.73], [0.209, 8.564, 9.266], [5.879, 4.964, 10.476], [1.078, 0.036, 7.558], [4.611, 9.432, 7.666], [5.838, 8.989, 8.62], [5.655, 7.423, 9.009], [8.188, 10.49, 17.202], [0.705, 4.223, 20.98], [1.784, 4.275, 24.591], [10.248, 6.359, 14.533], [8.812, 2.63, 18.982], [4.223, 0.766, 24.641], [10.048, 0.958, 19.073], [6.0, 2.505, 19.125], [1.819, 2.528, 22.634], [1.369, 6.429, 16.578], [1.783, 0.774, 24.587], [7.035, 7.769, 24.591], [0.678, 0.909, 20.88], [5.66, 4.269, 23.117], [0.412, 4.271, 23.115], [8.328, 6.018, 24.215], [0.833, 5.978, 19.068], [7.399, 2.475, 20.491], [5.931, 0.72, 20.965], [2.215, 6.011, 20.516], [5.942, 4.265, 20.987], [4.225, 4.268, 24.641], [5.66, 0.767, 23.118], [9.473, 0.77, 24.643], [3.225, 0.765, 20.703], [1.821, 9.519, 22.633], [8.41, 8.57, 19.34], [9.476, 4.27, 24.641], [0.823, 2.652, 18.864], [8.864, 6.1, 19.295], [9.792, 2.522, 22.825], [5.738, 7.677, 17.152], [9.741, 7.966, 17.158], [8.327, 9.517, 24.216], [9.797, 9.523, 22.827], [4.544, 2.517, 22.828], [7.197, 9.605, 20.559], [3.497, 2.46, 18.849], [7.07, 6.02, 22.632], [9.795, 6.02, 22.822], [0.672, 7.795, 20.985], [4.715, 4.232, 19.207], [4.135, 6.161, 15.671], [9.947, 4.318, 19.373], [8.326, 2.519, 24.218], [4.545, 9.516, 22.825], [7.071, 9.514, 22.634], [7.035, 4.272, 24.588], [1.785, 7.768, 24.585], [4.697, 0.759, 19.194], [1.821, 6.016, 22.629], [10.238, 7.714, 19.154], [8.491, 0.64, 20.436], [4.545, 6.017, 22.825], [0.409, 0.773, 23.118], [3.569, 9.456, 18.939], [3.25, 4.237, 20.694], [8.472, 4.21, 20.849], [2.136, 9.532, 20.48], [2.12, 2.513, 20.468], [9.477, 7.768, 24.638], [7.892, 6.546, 16.405], [0.412, 7.769, 23.113], [5.663, 7.767, 23.118], [3.076, 6.017, 24.213], [3.075, 2.519, 24.216], [4.225, 7.767, 24.642], [7.257, 5.845, 20.528], [3.076, 9.516, 24.215], [7.069, 2.518, 22.635], [7.032, 0.768, 24.588], [4.736, 7.725, 19.139], [3.012, 0.132, 13.471], [3.589, 6.05, 18.938], [2.727, 5.442, 13.344], [6.654, 4.504, 15.12], [6.293, 7.253, 14.276], [10.242, 2.291, 14.836], [4.748, 4.017, 17.136], [2.428, 6.402, 15.032], [3.259, 7.778, 20.739], [0.607, 2.802, 16.307], [6.103, 9.556, 18.887], [2.356, 2.009, 16.285], [6.082, 6.2, 15.77], [10.074, 4.379, 17.041], [9.945, 6.225, 16.235], [2.361, 8.204, 14.647], [0.608, 4.094, 12.624], [1.412, 9.523, 13.449], [7.629, 8.628, 17.306], [6.094, 7.732, 20.876], [5.021, 2.555, 14.712], [10.31, 1.17, 17.01], [0.636, 9.593, 19.047], [10.448, 9.928, 14.483], [4.192, 2.403, 16.411], [6.066, 5.85, 18.977], [8.95, 0.595, 15.417]]}, "structure_after_r2SCAN": {"cell_angstrom": [10.5, 10.5, 30.0], "elements": "O O O Si O Si Si Si O O O O O O Si O Si Si O O O O O O Si O Si O O Si Si Si O Si O O O Si Si O O O O O O O O Si O O O Si O Si O O O O O O Si O Si O Si O Si O Si O Si O O O O O O O Hf O O O O O O Hf Hf Hf O Hf O Hf O O Hf O O O O O O O O O O Hf O O Hf O O O O Hf O Hf Hf O O O O Hf O Hf O O Hf O O O Hf Hf O O Hf Hf Hf Hf O Hf Hf O O Hf O O O O O O O Nb O Nb O O Nb O Nb O O Nb Zr O O O O O Nb O Zr", "tags": "101000111111111001111000110001010101111100111011101011100000001001110000112112112122122211111222121211211222112211112222212112211111212222212221111111111111111111111111111", "positions_angstrom": [[5.792, 7.309, 11.555], [4.009, 0.845, 5.953], [1.955, 4.067, 15.01], [4.506, 9.771, 6.068], [3.148, 3.468, 6.42], [2.521, 4.906, 7.017], [2.83, 5.078, 9.897], [9.051, 2.977, 9.427], [6.233, 9.387, 12.822], [9.621, 5.644, 11.513], [7.97, 9.149, 14.922], [5.423, 0.653, 16.94], [1.234, 5.188, 10.123], [8.41, 7.795, 12.6], [6.871, 2.943, 14.182], [4.399, 2.02, 8.313], [7.486, 9.611, 6.26], [4.071, 2.238, 9.932], [7.947, 1.798, 14.548], [3.268, 1.075, 10.733], [5.887, 9.662, 10.123], [7.993, 0.663, 6.118], [10.472, 0.589, 6.503], [8.596, 8.468, 5.845], [5.411, 8.886, 11.494], [7.846, 6.746, 10.131], [9.773, 7.464, 6.401], [3.448, 8.718, 5.357], [9.188, 4.302, 8.531], [2.673, 1.088, 12.26], [3.411, 1.947, 7.016], [8.966, 7.098, 11.239], [0.634, 7.739, 5.512], [2.156, 3.937, 13.387], [2.069, 1.305, 7.674], [1.224, 0.339, 12.159], [1.554, 7.906, 12.171], [7.299, 8.402, 13.623], [0.201, 4.494, 11.166], [7.767, 3.081, 10.317], [2.666, 6.396, 6.309], [0.243, 10.16, 8.898], [9.877, 8.23, 10.545], [3.257, 3.593, 10.316], [2.85, 2.563, 12.916], [9.349, 5.873, 6.328], [3.782, 8.855, 11.388], [2.633, 7.782, 10.952], [1.798, 8.122, 9.608], [8.902, 1.745, 8.397], [5.442, 2.352, 10.736], [9.834, 4.478, 7.042], [3.392, 6.368, 10.694], [6.465, 3.528, 11.084], [10.274, 3.078, 10.472], [1.863, 9.152, 7.197], [10.144, 7.732, 7.978], [6.03, 9.548, 5.487], [9.42, 3.087, 6.237], [0.948, 4.583, 7.191], [9.185, 1.55, 6.796], [3.348, 5.159, 8.374], [6.262, 6.524, 10.233], [7.209, 9.273, 7.822], [2.166, 7.961, 6.083], [6.783, 3.496, 12.658], [0.261, 8.555, 9.25], [5.938, 4.948, 10.448], [1.078, 0.036, 7.558], [4.611, 9.432, 7.666], [5.838, 8.989, 8.62], [5.655, 7.423, 9.009], [8.724, 10.307, 17.14], [1.309, 3.924, 20.775], [2.421, 3.996, 24.38], [10.678, 6.175, 14.353], [9.388, 2.357, 18.789], [4.86, 0.487, 24.43], [10.594, 0.665, 18.844], [6.574, 2.234, 18.914], [2.456, 2.249, 22.423], [1.635, 6.355, 16.477], [2.42, 0.496, 24.376], [7.673, 7.49, 24.38], [1.275, 0.631, 20.644], [6.298, 3.99, 22.906], [1.049, 3.993, 22.904], [8.966, 5.739, 24.004], [1.432, 5.683, 18.895], [7.985, 2.212, 20.279], [6.533, 0.454, 20.76], [2.803, 5.735, 20.323], [6.562, 3.999, 20.78], [4.863, 3.989, 24.43], [6.297, 0.488, 22.907], [10.11, 0.492, 24.432], [3.813, 0.515, 20.478], [2.458, 9.241, 22.422], [9.02, 8.292, 19.197], [10.113, 3.991, 24.43], [1.382, 2.4, 18.604], [9.46, 5.842, 19.054], [10.429, 2.244, 22.614], [6.16, 7.437, 17.051], [10.109, 7.764, 16.943], [8.964, 9.239, 24.006], [10.434, 9.244, 22.616], [5.181, 2.239, 22.617], [7.81, 9.339, 20.366], [4.069, 2.201, 18.594], [7.708, 5.741, 22.421], [10.432, 5.741, 22.611], [1.248, 7.541, 20.745], [5.318, 3.979, 19.024], [4.425, 5.959, 15.55], [10.522, 4.061, 19.176], [8.963, 2.241, 24.007], [5.182, 9.238, 22.614], [7.709, 9.235, 22.423], [7.672, 3.993, 24.377], [2.422, 7.49, 24.374], [5.284, 0.484, 18.991], [2.458, 5.738, 22.418], [10.844, 7.442, 18.859], [9.082, 0.377, 20.239], [5.183, 5.739, 22.614], [1.046, 0.494, 22.907], [4.144, 9.188, 18.759], [3.845, 3.945, 20.486], [9.068, 3.956, 20.636], [2.697, 9.273, 20.261], [2.694, 2.248, 20.228], [10.114, 7.489, 24.426], [8.27, 6.388, 16.163], [1.049, 7.49, 22.902], [6.301, 7.488, 22.907], [3.713, 5.738, 24.002], [3.712, 2.24, 24.005], [4.862, 7.488, 24.43], [7.868, 5.596, 20.305], [3.714, 9.237, 24.004], [7.706, 2.239, 22.424], [7.669, 0.49, 24.377], [5.292, 7.475, 19.011], [3.239, 0.052, 13.416], [4.187, 5.793, 18.78], [2.958, 5.348, 13.23], [7.073, 4.343, 15.019], [6.496, 7.101, 14.249], [10.601, 2.141, 14.742], [5.294, 3.845, 16.963], [2.705, 6.288, 14.933], [3.829, 7.523, 20.568], [1.045, 2.613, 16.197], [6.688, 9.294, 18.702], [2.813, 1.884, 16.094], [6.359, 5.969, 15.707], [10.486, 4.181, 16.908], [10.23, 5.996, 16.021], [2.7, 8.09, 14.554], [0.788, 4.035, 12.575], [1.668, 9.377, 13.4], [8.085, 8.447, 17.116], [6.688, 7.458, 20.686], [5.393, 2.385, 14.624], [10.831, 0.91, 16.802], [1.224, 9.32, 18.795], [10.689, 9.709, 14.436], [4.642, 2.186, 16.342], [6.679, 5.563, 18.762], [9.316, 0.474, 15.307]]}, "run_times": ["melt and quench of 2 cells with the learned potential PET-MAD, 64 runs (171 atoms): 4,089 to 6,558 s each on 4 vCPUs (AMD EPYC).", "r²SCAN relaxation, 128 runs (171 atoms): 105 to 1,025 s each on 16 vCPUs (AMD EPYC, Intel Xeon).", "HSE06 single point, 4 runs (171 atoms): 503 to 756 s each on 16 vCPUs (AMD EPYC)."]}